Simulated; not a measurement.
{"material": "amorphous Al₀.₅B₀.₅O₀.₃₃N₀.₇₈ on Si", "family": "amorphous insulators on silicon, germanium and other cubic channels", "design": {"channel": "Si", "host": "Al", "guest": "B", "share": 0.5, "nitrogen": 0.7}, "what": "one cell of amorphous Al₀.₅B₀.₅O₀.₃₃N₀.₇₈", "formula": "Al33B33N52O21", "method": "Quenched from the melt with the learned potential PET-MAD, which also gave the vibrations, and relaxed with its cell in r²SCAN (our DFT code). The gap with vibrations is from one snapshot, so its difference from the gap at rest is noisy. A gap is at Γ. It passes over one filled level for every 20 anions, and up to as many empty ones that are spread over fewer than ten atoms. The optical permittivity is from r²SCAN in VASP.", "check_against_measurements": {"summary": "This method failed its check, against internal photoemission from one group on 12 channels and photoemission from seven groups on silicon. Between channels, a change in the insulator's conduction edge over the channel's valence edge was 0.68 eV off (root mean square), where 0.5 was allowed and predicting no change gives 0.70. A change of insulator was 0.69 eV off for electrons, against 0.64, and 0.87 for holes, against 0.92. Without silica, both were about twice as far off as predicting no change. Against internal photoemission, the conduction edges of insulators other than silica lay 0.5 eV too low on silicon, on average, and 0.5 eV too high on germanium. Barriers for holes were 0.7 eV too high on average, and Al₂O₃'s and HfO₂'s on silicon 0.9 to 2.3 eV too high. Nine of the alloy channels weren't compared, SiGe among them. The channel's gap, which the barrier for electrons subtracts, is unchecked, as are the density, the permittivity and the bonds.", "properties": {}}, "caveats": ["By our own rule, a cell is partly crystallised if its cations' strongest Bragg peak is over half a perfect crystal's. Glassy ones have 0.15 to 0.4 of it, and some lie between.", "The hybrid's gaps of these glasses can miss those of real films by about 2 eV either way. Silica's is 9.9 eV against a measured 8.9 (Afanas'ev and Stesmans, 2000)."], "quench_ps": 14.1, "partly_crystallised": false, "density_g_cm3": 2.638, "optical_permittivity_zz": 3.634, "gap_ev": {"r2scan": 3.74, "hse06": 4.602, "dielectric_dependent_pbe0": 5.566, "dielectric_dependent_pbe0_with_vibrations": 5.135}, "cations": {"Al": {"anions_around": 4.212, "median_bond_angstrom": 1.873}, "B": {"anions_around": 3.061, "median_bond_angstrom": 1.449}}, "largest_force_left_ev_angstrom": 0.068, "structure_from_learned_potential": {"lattice_angstrom": [[11.347, 0.0, 0.0], [0.0, 11.347, 0.0], [0.0, 0.0, 11.347]], "sites_fractional": [["O", 0.5695, 0.4459, 0.8803], ["O", 0.1824, 0.8512, 0.8352], ["N", 0.2379, 0.834, 0.3249], ["B", 0.8193, 0.7719, 0.5358], ["N", 0.1012, 0.0654, 0.9619], ["O", 0.5011, 0.5984, 0.6061], ["N", 0.4326, 0.9442, 0.2735], ["N", 0.4595, 0.2489, 0.0099], ["O", 0.151, 0.7984, 0.0645], ["O", 0.2987, 0.7579, 0.6716], ["B", 0.593, 0.6572, 0.1379], ["N", 0.744, 0.4461, 0.0048], ["B", 0.7259, 0.9797, 0.3167], ["Al", 0.9795, 0.4948, 0.0323], ["Al", 0.2002, 0.4474, 0.6357], ["B", 0.7877, 0.4064, 0.1223], ["B", 0.642, 0.4303, 0.7851], ["Al", 0.2386, 0.4967, 0.9012], ["B", 0.9319, 0.6507, 0.1946], ["B", 0.8737, 0.988, 0.9215], ["B", 0.1396, 0.1426, 0.0619], ["B", 0.8139, 0.4622, 0.8883], ["Al", 0.0044, 0.5742, 0.7689], ["N", 0.1695, 0.5566, 0.7629], ["Al", 0.9009, 0.977, 0.1313], ["B", 0.5487, 0.2443, 0.0947], ["Al", 0.9677, 0.3291, 0.7579], ["N", 0.6347, 0.8678, 0.7142], ["Al", 0.3413, 0.316, 0.4823], ["N", 0.9429, 0.453, 0.879], ["B", 0.7494, 0.5512, 0.2469], ["Al", 0.2119, 0.6526, 0.0709], ["O", 0.4864, 0.8015, 0.5245], ["N", 0.7562, 0.9232, 0.1955], ["N", 0.612, 0.3556, 0.6838], ["N", 0.6546, 0.1068, 0.3258], ["Al", 0.7611, 0.1267, 0.7599], ["O", 0.3142, 0.2384, 0.3321], ["N", 0.2239, 0.434, 0.4381], ["O", 0.8396, 0.9848, 0.8061], ["N", 0.8504, 0.2412, 0.6999], ["N", 0.4691, 0.0463, 0.5166], ["Al", 0.8119, 0.8153, 0.7392], ["O", 0.5242, 0.7619, 0.1268], ["N", 0.7526, 0.6962, 0.6115], ["N", 0.9327, 0.7138, 0.7982], ["N", 0.7634, 0.2472, 0.4464], ["N", 0.3514, 0.3863, 0.649], ["N", 0.046, 0.2265, 0.0766], ["O", 0.2652, 0.6542, 0.2129], ["B", 0.3725, 0.3218, 0.7647], ["B", 0.017, 0.3211, 0.1587], ["Al", 0.2545, 0.9411, 0.7244], ["B", 0.6231, 0.4908, 0.9827], ["N", 0.3078, 0.6419, 0.4209], ["N", 0.6287, 0.1366, 0.6494], ["B", 0.3595, 0.3289, 0.9913], ["Al", 0.8325, 0.3894, 0.3846], ["Al", 0.461, 0.6917, 0.9837], ["N", 0.0535, 0.9884, 0.2018], ["Al", 0.0938, 0.899, 0.9582], ["Al", 0.3511, 0.2287, 0.1794], ["B", 0.6208, 0.8183, 0.8338], ["N", 0.3018, 0.36, 0.1009], ["B", 0.9648, 0.7692, 0.3755], ["B", 0.6233, 0.1749, 0.2253], ["N", 0.4514, 0.2201, 0.7609], ["N", 0.1673, 0.0827, 0.7429], ["N", 0.6632, 0.1829, 0.1037], ["Al", 0.7471, 0.7792, 0.2993], ["Al", 0.1604, 0.9376, 0.4488], ["O", 0.021, 0.2099, 0.8587], ["N", 0.9993, 0.3895, 0.4272], ["N", 0.8635, 0.0983, 0.001], ["Al", 0.5422, 0.3893, 0.3136], ["Al", 0.2389, 0.7037, 0.8012], ["N", 0.5617, 0.5792, 0.0444], ["Al", 0.7545, 0.3105, 0.5957], ["Al", 0.5838, 0.1765, 0.4779], ["N", 0.9079, 0.379, 0.136], ["N", 0.2334, 0.1182, 0.1409], ["O", 0.8677, 0.5709, 0.2685], ["O", 0.4563, 0.0087, 0.9503], ["N", 0.7515, 0.4901, 0.7807], ["N", 0.9221, 0.6422, 0.0701], ["B", 0.011, 0.4025, 0.556], ["B", 0.3168, 0.5169, 0.3874], ["N", 0.0011, 0.7339, 0.2613], ["B", 0.9836, 0.1629, 0.9798], ["N", 0.6424, 0.8835, 0.362], ["Al", 0.8783, 0.7376, 0.9483], ["Al", 0.5015, 0.4374, 0.5948], ["N", 0.1143, 0.3779, 0.2317], ["B", 0.3458, 0.059, 0.5372], ["B", 0.4547, 0.9226, 0.8704], ["B", 0.1624, 0.0521, 0.2203], ["B", 0.5592, 0.236, 0.7004], ["Al", 0.541, 0.9939, 0.6616], ["N", 0.3112, 0.6468, 0.9411], ["N", 0.7153, 0.4262, 0.2485], ["Al", 0.1111, 0.8369, 0.2107], ["Al", 0.1301, 0.1638, 0.6072], ["N", 0.8297, 0.0291, 0.3887], ["O", 0.7605, 0.4544, 0.5158], ["Al", 0.5977, 0.7337, 0.616], ["B", 0.7696, 0.1373, 0.3903], ["Al", 0.5014, 0.9169, 0.4205], ["O", 0.4134, 0.4793, 0.3261], ["N", 0.1452, 0.5018, 0.0432], ["N", 0.5096, 0.3265, 0.4659], ["B", 0.1084, 0.1185, 0.843], ["N", 0.0884, 0.3223, 0.6325], ["Al", 0.3763, 0.6951, 0.5551], ["N", 0.9282, 0.8921, 0.9857], ["B", 0.2749, 0.7081, 0.3197], ["O", 0.2757, 0.9567, 0.5623], ["Al", 0.5692, 0.8917, 0.2045], ["N", 0.2287, 0.0375, 0.3374], ["N", 0.5186, 0.2567, 0.2197], ["O", 0.86, 0.8748, 0.595], ["O", 0.0593, 0.0496, 0.5217], ["O", 0.0314, 0.8506, 0.4426], ["B", 0.2678, 0.1465, 0.3885], ["N", 0.5067, 0.808, 0.8855], ["B", 0.7318, 0.1435, 0.9997], ["N", 0.678, 0.6514, 0.228], ["O", 0.7264, 0.7786, 0.8828], ["N", 0.2749, 0.1647, 0.5175], ["Al", 0.507, 0.1475, 0.8972], ["O", 0.4122, 0.9581, 0.7552], ["Al", 0.8091, 0.5469, 0.6321], ["B", 0.3142, 0.9346, 0.2987], ["N", 0.9616, 0.4921, 0.6321], ["N", 0.6704, 0.1393, 0.8929], ["Al", 0.9312, 0.9694, 0.4923], ["B", 0.1091, 0.4006, 0.3611], ["N", 0.8501, 0.7496, 0.4178], ["N", 0.3199, 0.3612, 0.8748], ["B", 0.1932, 0.4145, 0.13]]}, "structure_after_r2scan": {"lattice_angstrom": [[11.274, 0.065, 0.115], [0.065, 11.406, -0.006], [0.115, -0.006, 11.316]], "sites_fractional": [["O", 0.5683, 0.4451, 0.8848], ["O", 0.1839, 0.8501, 0.837], ["N", 0.2405, 0.8345, 0.3213], ["B", 0.8188, 0.7711, 0.5361], ["N", 0.1062, 0.0652, 0.9619], ["O", 0.499, 0.5976, 0.6065], ["N", 0.4349, 0.9474, 0.2751], ["N", 0.4581, 0.2458, 0.011], ["O", 0.1548, 0.7989, 0.0659], ["O", 0.2954, 0.7608, 0.6707], ["B", 0.5911, 0.6585, 0.1411], ["N", 0.7424, 0.4464, 0.0065], ["B", 0.7262, 0.9807, 0.3179], ["Al", 0.9783, 0.4952, 0.0312], ["Al", 0.1982, 0.4472, 0.6354], ["B", 0.7861, 0.4066, 0.1238], ["B", 0.6404, 0.4299, 0.7869], ["Al", 0.2392, 0.4969, 0.9012], ["B", 0.9329, 0.6529, 0.1934], ["B", 0.8784, 0.9886, 0.9189], ["B", 0.1414, 0.1441, 0.061], ["B", 0.812, 0.4622, 0.8884], ["Al", 0.0039, 0.5743, 0.7677], ["N", 0.1702, 0.5567, 0.763], ["Al", 0.9028, 0.978, 0.1292], ["B", 0.5486, 0.2434, 0.0941], ["Al", 0.9683, 0.3264, 0.7611], ["N", 0.6349, 0.8686, 0.7144], ["Al", 0.3407, 0.3148, 0.4813], ["N", 0.9422, 0.4524, 0.8784], ["B", 0.749, 0.5529, 0.2477], ["Al", 0.2111, 0.6512, 0.0721], ["O", 0.4857, 0.7996, 0.5237], ["N", 0.7575, 0.9242, 0.1955], ["N", 0.6109, 0.3547, 0.6862], ["N", 0.6546, 0.1086, 0.3249], ["Al", 0.7632, 0.1243, 0.7585], ["O", 0.313, 0.2383, 0.3311], ["N", 0.2224, 0.435, 0.4395], ["O", 0.8446, 0.9846, 0.8037], ["N", 0.8497, 0.2431, 0.7029], ["N", 0.4707, 0.0475, 0.5181], ["Al", 0.8118, 0.8151, 0.7395], ["O", 0.5251, 0.7649, 0.1275], ["N", 0.7516, 0.6951, 0.6116], ["N", 0.9327, 0.7138, 0.7967], ["N", 0.7656, 0.2463, 0.4459], ["N", 0.3499, 0.384, 0.6494], ["N", 0.0463, 0.2272, 0.0764], ["O", 0.2654, 0.651, 0.2131], ["B", 0.3707, 0.3196, 0.7654], ["B", 0.0164, 0.3224, 0.1582], ["Al", 0.2548, 0.9331, 0.7199], ["B", 0.6211, 0.4908, 0.9861], ["N", 0.3048, 0.6432, 0.4213], ["N", 0.6313, 0.1369, 0.6485], ["B", 0.3599, 0.3298, 0.992], ["Al", 0.8322, 0.3879, 0.3854], ["Al", 0.459, 0.6924, 0.9869], ["N", 0.0545, 0.9888, 0.2008], ["Al", 0.0986, 0.9, 0.9612], ["Al", 0.3511, 0.2313, 0.1777], ["B", 0.6196, 0.8195, 0.8349], ["N", 0.3044, 0.3649, 0.1028], ["B", 0.9656, 0.7696, 0.3748], ["B", 0.6241, 0.176, 0.2244], ["N", 0.451, 0.2179, 0.7615], ["N", 0.1677, 0.0775, 0.7398], ["N", 0.6645, 0.1822, 0.1022], ["Al", 0.7479, 0.7796, 0.2995], ["Al", 0.1602, 0.9379, 0.4472], ["O", 0.0237, 0.2087, 0.8584], ["N", 0.9974, 0.3877, 0.4275], ["N", 0.8658, 0.098, 0.9988], ["Al", 0.5425, 0.3907, 0.3136], ["Al", 0.2382, 0.7024, 0.8017], ["N", 0.5587, 0.5793, 0.0494], ["Al", 0.7539, 0.3085, 0.5963], ["Al", 0.5847, 0.1765, 0.4773], ["N", 0.9067, 0.38, 0.1368], ["N", 0.234, 0.1208, 0.14], ["O", 0.8677, 0.5731, 0.2664], ["O", 0.4502, 0.0065, 0.9494], ["N", 0.7499, 0.4898, 0.7808], ["N", 0.9238, 0.6441, 0.0685], ["B", 0.0103, 0.4036, 0.5562], ["B", 0.3145, 0.5184, 0.3876], ["N", 0.0022, 0.7346, 0.2595], ["B", 0.9856, 0.1638, 0.9802], ["N", 0.6439, 0.8855, 0.365], ["Al", 0.8802, 0.7403, 0.9478], ["Al", 0.5011, 0.4358, 0.5952], ["N", 0.1131, 0.379, 0.2313], ["B", 0.3459, 0.0581, 0.537], ["B", 0.4501, 0.9208, 0.8693], ["B", 0.163, 0.0535, 0.2193], ["B", 0.5601, 0.2352, 0.7022], ["Al", 0.5423, 0.996, 0.6622], ["N", 0.3112, 0.6444, 0.9396], ["N", 0.7137, 0.4286, 0.2503], ["Al", 0.1126, 0.8381, 0.2116], ["Al", 0.1279, 0.162, 0.6075], ["N", 0.8297, 0.0287, 0.3895], ["O", 0.7601, 0.4524, 0.5176], ["Al", 0.5954, 0.7342, 0.617], ["B", 0.7716, 0.1373, 0.3894], ["Al", 0.5002, 0.9171, 0.4224], ["O", 0.4142, 0.4815, 0.3274], ["N", 0.1435, 0.5024, 0.0436], ["N", 0.5097, 0.326, 0.4657], ["B", 0.1112, 0.1157, 0.842], ["N", 0.0868, 0.322, 0.6327], ["Al", 0.3747, 0.6948, 0.5538], ["N", 0.9319, 0.8931, 0.9836], ["B", 0.2756, 0.708, 0.3186], ["O", 0.2768, 0.9547, 0.5569], ["Al", 0.5729, 0.8925, 0.2055], ["N", 0.2278, 0.0388, 0.3361], ["N", 0.5196, 0.2594, 0.2194], ["O", 0.8592, 0.8729, 0.5948], ["O", 0.057, 0.0496, 0.5219], ["O", 0.0323, 0.8502, 0.4419], ["B", 0.2675, 0.1463, 0.3874], ["N", 0.5033, 0.8066, 0.885], ["B", 0.7322, 0.1403, 0.9974], ["N", 0.6762, 0.6529, 0.2306], ["O", 0.726, 0.7827, 0.8848], ["N", 0.2751, 0.1637, 0.5164], ["Al", 0.5052, 0.1432, 0.8981], ["O", 0.4113, 0.957, 0.7533], ["Al", 0.8089, 0.5458, 0.6309], ["B", 0.3153, 0.9354, 0.2968], ["N", 0.9648, 0.4986, 0.6279], ["N", 0.6699, 0.1324, 0.8925], ["Al", 0.9302, 0.9689, 0.4933], ["B", 0.1078, 0.4002, 0.3608], ["N", 0.8501, 0.7502, 0.4174], ["N", 0.3176, 0.3592, 0.8761], ["B", 0.1933, 0.4175, 0.1304]]}, "run_times": ["r²SCAN and HSE06 on the channel's crystal in our DFT code (8 atoms): 26 s on 16 vCPUs (Intel Xeon).", "melt, quench and vibrations of the glass with PET-MAD, 6 runs (139 atoms): 1,760 to 4,435 s each on 4 vCPUs (AMD EPYC, Intel Xeon).", "r²SCAN relaxation of the glass in our DFT code, 6 runs (139 atoms): 171 to 433 s each on 16 vCPUs (AMD EPYC, Intel Xeon).", "levels of the glass in our DFT code, once with HSE06 and twice with dielectric-dependent PBE0, 6 runs (139 atoms): 123 to 656 s each on 16 vCPUs (AMD EPYC, Intel Xeon).", "melt and quench of the insulator on the channel with PET-MAD, 10 runs (264 atoms): 1,373 to 1,702 s each on 16 vCPUs (AMD EPYC, Intel Xeon).", "r²SCAN relaxation of the stack in our DFT code, 10 runs (264 atoms): 94 to 337 s each on 16 vCPUs (AMD EPYC, Intel Xeon)."]}